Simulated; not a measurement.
{"formula": "Ga2SeS", "space_group": "P-3m1", "property": "spin–orbit splittings at the band edges", "method": {"name": "r²SCAN with spin–orbit coupling", "program": "dft", "known_error": "In our tests on 11 semiconductors with no atom heavier than tellurium, r²SCAN's split-off energies were typically 5% under the measured ones (in Carrier and Wei, arXiv:cond-mat/0403409), while its gaps are usually too narrow, and its spin splittings have had only one test against measurement (Sakano et al., arXiv:1205.3005)."}, "notes": ["The bands, and so the gap, were made self-consistent with spin–orbit coupling, with no atom moved.", "The crystal has an inversion, which with time reversal keeps every level twofold, so no band's spins are split.", "The remaining notes are on the crystal's structure and ground state.", "The gap in r²SCAN+rVV10 is typically 20 to 30% too narrow, by our tests."], "values": {"r²SCAN_gap_without_the_coupling_eV": 1.75, "r²SCAN_gap_with_the_coupling_eV": 1.73, "valence_top_at": "Γ", "conduction_bottom_at": "M", "valence_spin_splitting_meV": 0, "valence_spin_splitting_coefficient_α_eV_Å": 0, "conduction_spin_splitting_meV": 0, "conduction_spin_splitting_coefficient_α_eV_Å": 0}, "structure": {"cell": {"a": 3.668, "c": 15.828}, "sites": [["Ga", "2d", "1/3", "2/3", 0.1655], ["Ga", "2d", "1/3", "2/3", 0.3193], ["Se", "2d", "1/3", "2/3", 0.6051], ["S", "2d", "1/3", "2/3", 0.8996]], "relaxed_in": "r²SCAN+rVV10", "starting_structure": "a calculated one from the Materials Project"}, "ground_state": {"method": "r²SCAN+rVV10", "program": "dft", "energy_above_hull_meV_per_atom": 11, "magnetic_order": "none"}, "notes_on_the_results": {"notes": ["Without the coupling, neither edge is a threefold level that lies clear of the other bands, so no split-off energy is given."]}, "run_times": {"this_property": ["r²SCAN single point, 2 runs (8 atoms): 6 s (72 k-points) and 9 s (300 k-points) on 4 vCPUs (AMD EPYC).", "r²SCAN single point with band energies, 2 runs (8 atoms, 72 k-points): 6 s (bands at 8 k-points) and 9 s (bands at 38 k-points) on 4 vCPUs (AMD EPYC).", "r²SCAN+SOC single point with band energies (8 atoms, 72 k-points, with a search for the band edges over many further k-points): 7 s on 16 vCPUs (AMD EPYC).", "Together these used 3.9 vCPU-minutes."]}}